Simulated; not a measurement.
{"formula": "Li4CoCrO6", "space_group": "C2", "property": "band gap", "method": {"name": "HSE06, without phonons or spin–orbit coupling", "program": "dft", "known_error": "In our tests on 44 magnetic insulators of 3d metals, HSE06 missed the measured gap, mostly an edge of absorption, by 0.7 eV on average, and was usually too wide."}, "notes": ["Coordinates of k are in the reciprocal axes of the conventional cell.", "The remaining notes are on the crystal's structure and ground state.", "r²SCAN+U can choose the wrong magnetic order, or give one to a crystal that really has none."], "caution": "Some of these results are doubtful; see the notes after them.", "structure": {"cell": {"a": 4.949, "b": 8.425, "c": 5.008, "beta": 110.14}, "sites": [["Li", "2a", 0, 0, 0], ["Li", "2a", 0, 0.3183, 0], ["Li", "2a", 0, 0.655, 0], ["Li", "2b", 0, 0.1637, 0.5], ["Co", "2b", 0, 0.4907, 0.5], ["Cr", "2b", 0, 0.8341, 0.5], ["O", "4c", 0.2177, 0.658, 0.7249], ["O", "4c", 0.2461, 0.3411, 0.7273], ["O", "4c", 0.2459, 0.4788, 0.2761]], "relaxed_in": "r²SCAN+U (U = 2.3 eV on Co and 1 eV on Cr)", "starting_structure": "a calculated one from the Open Quantum Materials Database"}, "values": {"band_gap_eV": 2.36, "gap_type": "direct", "valence_top_at": "zone-boundary point k = (0, 1, 0)", "conduction_bottom_at": "zone-boundary point k = (0, 1, 0)", "least_direct_gap_eV": 2.36, "sizes_of_the_largest_moments_within_atomic_spheres_μB": {"Cr": 1.65, "Co": 0.99}}, "ground_state": {"method": "r²SCAN+U", "program": "dft", "energy_above_hull_meV_per_atom": 61, "band_gap_eV": 0.71, "magnetic_order": "ferromagnetic", "kind_of_order_is_decided_in_this_method": false}, "notes_on_the_results": {"notes": ["Those differ slightly, which adds to the error of any difference between the runs, and can by itself fail a check.", "Both edges belong to the majority spin.", "HSE06's result is from a start with the d or f orbitals filled another way.", "From the usual start a spin shrank or turned over, and the run ended 1 meV per atom higher, with no atom moved.", "The remaining notes are on the crystal's structure and ground state.", "The magnetic order is undecided, since the lowest states are too close to rank with confidence."]}, "run_times": {"this_property": ["HSE06 single point with band energies (12 atoms, 84 k-points, bands at 5 k-points, spin-polarised): 2.9 min on 16 vCPUs (Intel Xeon).", "PBEsol+U single point, 2 runs (12 atoms, 3×3×3 k-mesh, spin-polarised): 9 s each on 4 vCPUs (Intel Xeon).", "PBEsol+U search for the lowest filling of the orbitals (12 atoms, 3×3×3 k-mesh, spin-polarised, light settings): 57 s on 4 vCPUs (Intel Xeon).", "HSE06 single point with band energies (12 atoms, 84 k-points, bands at 5 k-points, spin-polarised): 62 s on 16 vCPUs (Intel Xeon).", "Together these used 68 vCPU-minutes."]}}